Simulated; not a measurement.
{"formula": "NiCo5Se12", "space_group": "C2/m", "property": "magnetic ground state among collinear orders", "method": {"name": "r²SCAN+rVV10", "program": "dft", "known_error": "On metals of V to Ni other than oxides and halides in our tests, it told rightly whether a magnet has a net moment or is an antiferromagnet in 82 of 96, made strong magnets' net moments 14% too large on average, and gave moments to 13 of 22 that have no magnetic order. Its competing phases and elements may have used any of our builds. Put on one zero, their energies agreed within 0.13 meV per atom in nine of ten, but about one magnetic run in fifty ended in another state."}, "values": {"magnetic_order": "none", "kind_of_order_is_decided_in_this_method": true, "net_moment_μB_per_formula_unit": 0.0}, "structure": {"cell": {"a": 5.956, "b": 10.319, "c": 10.865, "beta": 100.58}, "sites": [["Ni", "2a", 0, 0, 0], ["Co", "2d", 0, 0.5, 0.5], ["Co", "4g", 0, 0.3334, 0], ["Co", "4h", 0, 0.1677, 0.5], ["Se", "4i", 0.2065, 0, 0.6185], ["Se", "4i", 0.3759, 0, 0.1185], ["Se", "8j", 0.2064, 0.3332, 0.6191], ["Se", "8j", 0.1283, 0.168, 0.8816]], "relaxed_in": "r²SCAN+rVV10", "starting_structure": "a calculated one from the Alexandria database"}, "ground_state": {"method": "r²SCAN+rVV10", "program": "dft", "energy_above_hull_meV_per_atom": 54}, "notes_on_the_results": {"notes": ["No lower state came from starting with parallel or opposed spins."]}}